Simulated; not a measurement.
{"formula": "Cr2As", "space_group": "P-62m", "property": "orbital make-up of the electronic states", "method": {"name": "r²SCAN, with Löwdin's projections of the states", "program": "our DFT code", "known_error": "In our tests on 61 crystals, our DFT code and VASP agreed within 0.05 eV on a centre and 1 point on a share nine times in ten, but another choice of orbitals often changes a share by 10 to 60% of itself, and typically moves a centre by 0.1 eV, or by 0.3 for an early metal's d and 0.7 for a metal's p."}, "notes": ["Our DFT code projects the states on free atoms' orbitals, made orthogonal by Löwdin's method, and our own script averages over energy, so counts and shares are approximate.", "A shell's centre is the mean energy of the middle 80% of its filled states, over all its element's atoms, and its marks are the means around their 10% and 90% points. Its count includes its share of the bonds, so a formally empty shell has one too.", "Energies are from the Fermi level, and states are counted down to −17 eV. A shell may have gaps between its marks, so its centre is a mean and needn't be a level. Weight in a distant band can pull a mark far out, and the centre too.", "Densities of states are of both spins, and are converged to about 5%, except beside narrow peaks and in dips. Those at the Fermi level are averaged over about 0.1 eV, so beside a steep edge they take in its tail.", "The rest of the states lies in shells that aren't named, such as most elements' outer s, or in no orbital, as between the atoms. Most metals' empty p shells aren't projected on, so their neighbours' counts and shares take in part of that weight.", "The remaining notes are on the crystal's structure and ground state.", "A real form can lie above another if it is made at high pressure or temperature. DFT can also misrank two forms, as r²SCAN puts rutile above anatase, and hcp Co above bcc.", "r²SCAN puts the magnetic metals Cr, Fe and Co too low in energy beside many of their compounds, so one that has been made can seem unstable, most of all where that element is among its competing phases.", "r²SCAN can give a metal moments that are too large, or that the real one lacks, and can choose the wrong order.", "r²SCAN's large moments on Cr made several metals' volumes over 5% too large in our tests."], "caution": "The crystal's structure or ground state is in some doubt; see the notes after the results.", "values": {"filled_shells": {"Cr 3d": {"electrons_per_atom": 5.1, "centre_eV": -2.04, "lower_mark_eV": -4.7, "upper_mark_eV": -0.6}, "As 4s": {"electrons_per_atom": 1.5, "centre_eV": -12.18, "lower_mark_eV": -13.1, "upper_mark_eV": -8.2}, "As 4p": {"electrons_per_atom": 4.0, "centre_eV": -4.38, "lower_mark_eV": -6.2, "upper_mark_eV": -1.5}}, "states_at_the_fermi_level_per_eV_per_atom": 0.39, "mean_states_per_eV_per_atom_in_ranges_from_the_fermi_level": {"−1.5 to 0 eV": 0.92, "−0.3 to 0 eV": 0.46, "0 to 0.3 eV": 0.4, "0 to 1.5 eV": 0.55}, "shares_at_the_fermi_level_percent": {"Cr 3d": 79, "As 4p": 13, "As 4s": 3, "the rest": 6}, "states_at_the_fermi_level_per_eV_per_atom_of_its_element": {"Cr 3d": 0.47, "As 4s": 0.031, "As 4p": 0.15}}, "structure": {"cell": {"a": 6.504, "c": 3.744}, "sites": [["Cr", "3f", 0.4007, 0, 0], ["Cr", "3g", 0.7495, 0, 0.5], ["As", "1a", 0, 0, 0], ["As", "2d", "1/3", "2/3", 0.5]], "relaxed_in": "r²SCAN", "starting_structure": "a calculated one from the Materials Project"}, "ground_state": {"method": "r²SCAN", "program": "our DFT code", "energy_above_hull_meV_per_atom": 89, "magnetic_order": "ferrimagnetic"}, "notes_on_the_results": {"notes": ["Within 1.5 eV of the Fermi level the density of states, per eV and atom and averaged over about 0.1 eV, is highest (1.52) at −1.05 eV. It stays above half of that from −2.58 to −0.63 eV. Within 1.5 eV of the Fermi level it is lowest (0.36) at +0.10 eV.", "The remaining notes are on the crystal's structure and ground state.", "Another structure of this formula, a measured one (COD 9008330) in space group P4/nmm, lies 16 meV per atom below the crystal."]}, "run_times": {"this_property": ["Our DFT code, r²SCAN single point with density of states (9 atoms, 490 k-points, 2,592-point k-mesh for the density of states, spin-polarised): 55 s on 16 vCPUs (AMD EPYC)."]}}